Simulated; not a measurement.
{"formula": "SnGe3Se4", "space_group": "Pmn2_1", "property": "effective masses", "method": {"name": "r²SCAN+rVV10 without spin–orbit coupling or phonons, as the bare bands' conductivity masses, averaged over each edge's carriers at 300 K", "program": "The DFT code and BoltzTraP2 26.3.1"}, "notes": ["The layers lie in the ac plane.", "A carrier's mass is the harmonic mean over directions.", "The distance to the next band is the least at one k-point, among the states within 0.1 eV of the edge.", "Spin–orbit coupling on its heavy atoms can change the masses markedly.", "Coordinates of k are in the reciprocal axes of the conventional cell."], "caution": "Some of these results are doubtful; see the notes after them.", "values": {"electron_mass_mₑ": 0.44, "electron_masses_by_direction_mₑ": {"along a": 0.32, "along b": 0.38, "along c": 0.99}, "electron_mass_within_layers_mₑ": 0.49, "electron_density_of_states_mass_mₑ": 0.78, "effective_density_of_conduction_states_at_300_K_per_cm3": 1.7e+19, "conduction_bottom_at": "near k = (0.26, 0, 0)", "distance_to_the_next_conduction_band_eV": 0.91, "hole_mass_mₑ": 0.57, "hole_masses_by_direction_mₑ": {"along b": 0.35, "along a": 0.72, "along c": 0.99}, "hole_mass_within_layers_mₑ": 0.83, "hole_density_of_states_mass_mₑ": 0.96, "effective_density_of_valence_states_at_300_K_per_cm3": 2.4e+19, "valence_top_at": "near k = (0.26, 0, 0)", "distance_to_the_next_valence_band_eV": 0.45}, "structure": {"cell": {"a": 7.354, "b": 11.109, "c": 5.952}, "sites": [["Sn", "2a", 0, 0.1542, 0], ["Ge", "2a", 0, 0.8241, 0.4824], ["Ge", "4b", 0.2533, 0.6633, 0.9814], ["Se", "2a", 0, 0.1781, 0.5247], ["Se", "2a", 0, 0.8154, 0.0408], ["Se", "4b", 0.2454, 0.67, 0.5398]], "relaxed_in": "r²SCAN+rVV10", "starting_structure": "a calculated one from the Alexandria database"}, "ground_state": {"method": "r²SCAN+rVV10", "program": "dft", "energy_above_hull_meV_per_atom": 136, "magnetic_order": "none"}, "notes_on_the_results": {"notes": ["The gap of these bands, 0.38 eV, is well under HSE06's with spin–orbit coupling, 0.79, so their edges may be other states than the real ones, or have other shapes.", "The remaining notes are on the crystal's structure and ground state.", "In r²SCAN+rVV10, a gap as narrow as this crystal's is often half the real one, or less."], "on_the_method": {"known_error": "These bands' gap is far from HSE06's, which our tests don't cover, and a light band's mass can then be off by a factor of two or more."}}, "run_times": {"this_property": ["r²SCAN+rVV10 single point with band energies, 6 runs (16 atoms, 48 k-points): from 17 s (bands at 30 k-points) to 83 s (bands at 253 k-points) on 16 vCPUs, summing to 5.3 min.", "BoltzTraP2, band interpolation and Boltzmann transport (16 atoms, 4 bands, 646 irreducible k-points): 10 s on 4 vCPUs (AMD EPYC).", "Together these used 86 vCPU-minutes."]}}